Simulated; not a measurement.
{"formula": "Cu2FeAlO4", "space_group": "P-3m1", "property": "refractive index and optical absorption", "method": {"name": "r²SCAN+U by independent particles, moved to HSE06's gap, without excitons, local fields, phonons or spin–orbit coupling", "program": "dft", "known_error": "We have no test on magnets, and in our tests on 54 other crystals with direct gaps over 1.2 eV, it missed the refractive index measured below the gap by 3% on average."}, "notes": ["In a magnet one shift for all transitions is crude, and those within an ion's own shell, which colour many such crystals, are missing. Its magnetic order, with its orbitals, has less symmetry than the given structure, and so adds to any difference between polarisations. Domains, or warmth, would average that part out.", "The onsets share the error of HSE06's gap. In our tests on 44 magnetic insulators of 3d metals, HSE06 missed the measured gap, mostly an edge of absorption, by 0.7 eV on average, and was usually too wide.", "The remaining notes are on the crystal's structure and ground state.", "r²SCAN binds monovalent Cu in oxides too weakly against divalent Cu and the metal, by about 0.1 eV for each Cu atom in our test against measurement. So it makes Cu₂O unstable against CuO and Cu, though the real one is stable.", "In our tests on oxides, the gap in r²SCAN with a U missed measured ones by 0.5 eV on average, and was about as often too wide as too narrow.", "r²SCAN+U can choose the wrong magnetic order, or give one to a crystal that really has none."], "caution": "Some of these results are doubtful; see the notes after them.", "values": {"refractive_index_at_long_wavelengths": 2.41, "electronic_permittivity": 5.8, "refractive_index_at_589_nm": 2.99, "refractive_index_at_589_nm_by_polarisation": {"across c": 3.09, "along c": 2.78}, "birefringence_at_long_wavelengths": 0.187, "birefringence_at_589_nm": 0.633, "abbe_number": null, "onset_of_direct_absorption_at_1_per_μm_eV": 1.88, "onset_above_band_gap_eV": 0.16, "onset_of_direct_absorption_at_10_per_μm_eV": 2.11, "direct_absorption_at_589_nm_per_μm": 9.8, "efficiency_of_an_ideal_solar_cell_0.5_μm_thick_by_direct_absorption_percent": 22.2}, "structure": {"cell": {"a": 2.933, "c": 11.41}, "sites": [["Cu", "2d", "1/3", "2/3", 0.2546], ["Fe", "1a", 0, 0, 0], ["Al", "1b", 0, 0, 0.5], ["O", "2d", "1/3", "2/3", 0.0943], ["O", "2d", "1/3", "2/3", 0.4176]], "relaxed_in": "r²SCAN+U (U = 2.5 eV on Fe)", "starting_structure": "a calculated one from the Open Quantum Materials Database"}, "ground_state": {"method": "r²SCAN+U", "program": "dft", "energy_above_hull_meV_per_atom": 28, "magnetic_order": "antiferromagnetic"}, "notes_on_the_results": {"notes": ["Every transition is moved up by 0.86 eV, which makes the least direct gap 1.88 eV, as in HSE06. The band gap in HSE06 is 1.72 eV, and without phonons nothing is absorbed between the two.", "The transition across r²SCAN+U's least direct gap is weak: its Kane energy 2|p|²/m is 0.15 eV, as a mean over polarisations (0.12 across c and 0.20 along c). That is summed over the 2 transitions within about 0.03 eV of the lowest. The first transition at that point whose mean Kane energy is 1 eV or more lies 2.27 eV higher.", "Some polarisation reaches 1 per μm at 1.88 eV, and at 2.04 eV all of them do, a spread of 0.17 eV.", "Up to 9 eV, the mean ε₂, smoothed by 0.1 eV, has peaks of 2.5 at 2.2 eV, 2.5 at 2.8 eV, 7.8 at 4.7 eV and 3.2 at 7.0 eV.", "Light of 589 nm lies above the direct gap, so the index there is the real part of a complex one, which we haven't tested and which can change fast with the wavelength. The mean index doesn't rise from 656 nm to 486, where it is 2.82 and 2.69, so it has no Abbe number.", "Sunlight (AM1.5G) offers 21.8 mA/cm² above the band gap of 1.72 eV, of which a film 500 nm thick on a mirror, with no reflection at its front, absorbs 17.1 by direct transitions. With only the radiative loss of a perfect absorber with that gap, a film's efficiency would be 22.2%.", "The order of its spins splits polarisations that the given structure makes alike, so the spread of the onsets is unsure, and the birefringence may owe something to that order.", "The remaining notes are on the crystal's structure and ground state.", "A non-collinear magnetic order, of which none was calculated, is likely to be lower."]}, "run_times": {"this_property": ["HSE06 single point with band energies (32 atoms, 24 k-points, bands at 10 k-points, spin-polarised): 1.7 min on 16 vCPUs (AMD EPYC).", "r²SCAN+U single point with independent-particle optics (32 atoms, 192 k-points, 96-point k-mesh for the optics, 263 bands, k·p interpolation between the k-points, spin-polarised): 3.5 min on 16 vCPUs (AMD EPYC).", "r²SCAN+U single point with independent-particle optics (32 atoms, 192 k-points, 1 k-point for the optics, 59 empty bands, spin-polarised): 2.3 min on 16 vCPUs (AMD EPYC).", "Together these used 2.0 vCPU-hours."]}}